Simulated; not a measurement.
{"formula": "SrSiO3", "space_group": "P-1", "property": "surface energy and band edges", "of": {"face": "(0 0 1)", "termination": "2 O, with O at 0.18 Å beneath it as cut"}, "method": {"name": "r²SCAN on a slab, with HSE06 for the band edges that are marked so", "program": "dft", "known_error": "In our tests on ten faces, ionisation energies were on average 0.4 eV off in HSE06 and 0.8 in r²SCAN, and up to 1.1 and 1.7 too low (MgO), and seven faces' affinities 0.3 and 0.4 eV off on average, and up to 0.9 and 1.2; the surface energy is untested."}, "notes": ["The band edges are the crystal's own, and leave out the face's states in the gap.", "The cut breaks 12.8 Sr–O (2.55 to 3.10 Å) bonds per nm², for the two new faces together.", "The slab is bare and stoichiometric. A learned potential (PET-OMat) chose its cut and starting positions, from which r²SCAN relaxed it, with its middle held. A reconstruction may have been missed.", "The remaining notes are on the crystal's structure and ground state.", "A real form can lie above another if it is made at high pressure or temperature. DFT can also misrank two forms, as r²SCAN puts rutile above anatase, and hcp Co above bcc.", "The gap in r²SCAN is typically 20 to 30% too narrow, by our tests."], "caution": "Some of these results are doubtful; see the notes after them.", "structure": {"cell": {"a": 6.944, "b": 6.957, "c": 9.706, "alpha": 69.55, "beta": 83.26, "gamma": 75.48}, "sites": [["Sr", "2i", 0.0788, 0.4124, 0.3374], ["Sr", "2i", 0.2401, 0.2511, 0.9976], ["Sr", "2i", 0.4129, 0.7704, 0.3489], ["Si", "2i", 0.0444, 0.018, 0.7045], ["Si", "2i", 0.2692, 0.7698, 0.9787], ["Si", "2i", 0.3849, 0.6636, 0.7071], ["O", "2i", 0.032, 0.7413, 0.3943], ["O", "2i", 0.1336, 0.6035, 0.0555], ["O", "2i", 0.1364, 0.1009, 0.2611], ["O", "2i", 0.1372, 0.9938, 0.8621], ["O", "2i", 0.2342, 0.894, 0.6222], ["O", "2i", 0.2732, 0.4757, 0.7377], ["O", "2i", 0.3823, 0.8372, 0.0824], ["O", "2i", 0.4254, 0.3718, 0.4003], ["O", "2i", 0.4403, 0.6866, 0.8613]], "relaxed_in": "r²SCAN", "starting_structure": "a calculated one from the Materials Project", "slab": {"atoms": 90, "thickness_A": 27.3, "surface_cell": {"a": 6.94, "b": 6.96, "gamma": 75.5}}}, "values": {"surface_energy_J_per_m2": 0.46, "ionisation_energy_eV": 5.97, "electron_affinity_eV": 0.82, "ionisation_energy_hse06_eV": 6.76, "electron_affinity_hse06_eV": 0.57, "gap_at_face_eV": 5.0, "empty_surface_states_below_conduction_bottom_eV": 0.15, "tensile_surface_stress_averaged_over_directions_N_per_m": 0.0, "outer_atoms_move_out_from_slab_middle_A": {"O": -0.08}}, "ground_state": {"method": "r²SCAN", "program": "dft", "energy_above_hull_meV_per_atom": 16, "magnetic_order": "none"}, "notes_on_the_results": {"notes": ["The lowest of the face's empty states lies only 0.97 eV under the vacuum level, and so may reach well outside the face.", "The remaining notes are on the crystal's structure and ground state.", "The crystal lies 16 meV per atom above another structure of this formula, a measured one (COD 2006166) in space group C2/c."]}, "run_times": {"this_property": ["The learned potential PET-OMat, first guess at the structure, which DFT may not use (30 atoms): 12 s on 4 vCPUs (Intel Xeon).", "The learned potential PET-OMat, screening and relaxations of candidate slabs, 3 runs (at most 128 atoms): from 3.9 min (1 face) to 12 min (14 faces) on 16 vCPUs (AMD EPYC), summing to 21 min.", "r²SCAN relaxation in a fixed cell, 6 runs (cell with vacuum): from 2.1 min (90 atoms, 9 k-points, 4 steps) to 6.9 min (90 atoms, 6 k-points, 11 steps) on 16 vCPUs (AMD EPYC), summing to 21 min.", "r²SCAN single point, 12 runs: from 6 s (30 atoms, 3×3×3 k-mesh) to 57 s (90 atoms, 9 k-points, cell with vacuum) on 16 vCPUs (AMD EPYC), summing to 5.3 min.", "r²SCAN single point with band energies, 3 runs (90 atoms, 9 k-points, cell with vacuum): from 1.9 min (bands at 20 k-points) to 3.0 min (bands at 17 k-points) on 16 vCPUs (AMD EPYC), summing to 7.6 min.", "r²SCAN single point with band energies, 2 runs (30 atoms, 18 k-points, bands at 1 k-point): 16 to 17 s each on 4 vCPUs (AMD EPYC).", "HSE06 single point with band energies (30 atoms, 18 k-points, bands at 3 k-points): 87 s on 16 vCPUs (AMD EPYC).", "HSE06 single point, 3 runs (60 atoms, 4 k-points, cell with vacuum): 8.3 to 16 min each on 16 vCPUs (AMD EPYC), summing to 40 min.", "Together these used 26 vCPU-hours.", "These runs were for 3 cuts of its faces together."]}}